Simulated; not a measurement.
{"formula": "Ca3V2O7", "space_group": "Cm", "property": "altermagnetism and spin splitting", "method": {"name": "r²SCAN+U (U = 1 eV on V)", "program": "dft", "known_error": "Its classing of a given order agreed with a second analysis for all 137 antiferromagnets in our tests, so it is as sure as the calculated order and structure."}, "notes": ["The remaining notes are on the crystal's structure and ground state.", "r²SCAN+U can choose the wrong magnetic order, or give one to a crystal that really has none.", "A U can give moments to a compound with one d electron that really has none, as it does the metal SrVO₃, and VO₂, whose ions really pair.", "With a U, an order of the d orbitals can distort a crystal far more than it really does."], "structure": {"cell": {"a": 5.411, "b": 18.909, "c": 5.419, "beta": 90.22}, "sites": [["Ca", "2a", 0, 0, 0], ["Ca", "2a", 0.4846, 0, 0.5001], ["Ca", "4b", 0.001, 0.1842, 0.9358], ["Ca", "4b", 0.4817, 0.1842, 0.4367], ["V", "4b", 0.4898, 0.4004, 0.4637], ["V", "4b", 0.4926, 0.0995, 0.9645], ["O", "2a", 0.5592, 0, 0.9596], ["O", "2a", 0.925, 0, 0.4532], ["O", "4b", 0.0535, 0.1968, 0.4839], ["O", "4b", 0.211, 0.389, 0.6861], ["O", "4b", 0.2121, 0.0846, 0.7478], ["O", "4b", 0.2722, 0.0849, 0.2475], ["O", "4b", 0.2738, 0.3897, 0.1859], ["O", "4b", 0.4316, 0.1967, 0.9781]], "relaxed_in": "r²SCAN+U (U = 1 eV on V)", "starting_structure": "a calculated one from the Materials Project"}, "values": {"is_altermagnet": false, "largest_spin_moment_within_a_sphere_μB": 0.77, "best_other_order_less_best_altermagnet_meV_per_magnetic_atom": -4.7}, "ground_state": {"method": "r²SCAN+U", "program": "dft", "energy_above_hull_meV_per_atom": 10, "magnetic_order": "antiferromagnetic"}, "notes_on_the_results": {"notes": ["In the calculated order, spins are parallel out to 3.77 Å, and opposed in all of the V1–V2 pairs at 3.81 Å and in 1/3 at 3.84 Å. An element's sites are numbered as they come in the structure. The real crystal's pattern can be another.", "It isn't an altermagnet, since a translation takes one spin's atoms to the other's, which makes the two spins' bands the same at every k-point. Of the orders that were searched, the best altermagnet lies 4.7 meV per V higher.", "The remaining notes are on the crystal's structure and ground state.", "The crystal's structure is within 0.1 Å of space group Cmc2_1.", "The crystal's relaxation began in space group Cmc2_1 with 24 atoms in the primitive cell, and didn't keep that symmetry."]}}